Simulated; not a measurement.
{"formula": "Bi2S3", "space_group": "R-3m", "property": "effective masses", "method": {"name": "r²SCAN+rVV10 without spin–orbit coupling or phonons, as the bare bands' conductivity masses, averaged over each edge's carriers at 300 K", "program": "The DFT code and BoltzTraP2 26.3.1"}, "notes": ["A carrier's mass is the harmonic mean over directions.", "The distance to the next band is the least at one k-point, among the states within 0.1 eV of the edge.", "Spin–orbit coupling on its heavy atoms can change the masses markedly.", "The remaining notes are on the crystal's structure and ground state.", "The ground state's two gaps alone don't show whether spin–orbit coupling has inverted the bands.", "Without spin–orbit coupling, the gap in r²SCAN+rVV10 of a compound of Pb, Bi or Po can be far wider than the real one, as it is in PbTe and Bi₂Te₃.", "With spin–orbit coupling a gap in r²SCAN+rVV10 is usually too narrow, unless the bands are inverted, so it needn't be nearer the real one than the gap without."], "caution": "Some of these results are doubtful; see the notes after them.", "structure": {"cell": {"a": 4.017, "c": 28.092}, "sites": [["Bi", "6c", 0, 0, 0.3997], ["S", "3a", 0, 0, 0], ["S", "6c", 0, 0, 0.216]], "relaxed_in": "r²SCAN+rVV10", "starting_structure": "a guess, made by putting other elements into another crystal's structure, and relaxing or resizing it with learned potentials"}, "values": {"electron_mass_mₑ": 0.26, "electron_masses_by_direction_mₑ": {"in the ab plane": 0.17, "along c": 5.7}, "electron_density_of_states_mass_mₑ": 0.46, "effective_density_of_conduction_states_at_300_K_per_cm3": 7.8e+18, "conduction_bottom_at": "Γ", "distance_to_the_next_conduction_band_eV": 1.1, "hole_mass_mₑ": 0.77, "hole_masses_by_direction_mₑ": {"in the ab plane": 0.62, "along c": 1.4}, "hole_density_of_states_mass_mₑ": 0.81, "effective_density_of_valence_states_at_300_K_per_cm3": 1.8e+19, "valence_top_at": "Γ", "distance_to_the_next_valence_band_eV": 0.78}, "measured": ["Measured on Bi2S3 (Pnma): electron mass 0.76 m_e (polycrystal, 3.4e+19 carriers per cm³, 295 K)."], "ground_state": {"method": "r²SCAN+rVV10", "program": "dft", "energy_above_hull_meV_per_atom": 33, "magnetic_order": "none"}, "notes_on_the_results": {"notes": ["The remaining notes are on the crystal's structure and ground state.", "The crystal lies 33 meV per atom above another structure of this formula, a measured one (COD 9003474) in space group Pnma."], "on_the_method": {"known_error": "Spin–orbit coupling takes much of this crystal's gap, so these masses can be far off, which our tests don't cover."}}, "run_times": {"this_property": ["r²SCAN+rVV10 single point with band energies, 3 runs (5 atoms, 242 k-points): from 5 s (bands at 50 k-points) to 10 s (bands at 204 k-points) on 4 vCPUs (AMD EPYC), summing to 24 s.", "r²SCAN+rVV10 single point with band energies, 3 runs (5 atoms, 242 k-points): from 6 s to 7 s (both of those: bands at 320 k-points) on 16 vCPUs (AMD EPYC), summing to 20 s.", "BoltzTraP2, band interpolation and Boltzmann transport (5 atoms, 2 bands, 624 irreducible k-points): 29 s on 4 vCPUs (AMD EPYC).", "Together these used 8.9 vCPU-minutes."]}}